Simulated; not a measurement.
{"formula": "Y2CoAl", "space_group": "P4/mmm", "property": "magnetic ground state among collinear orders", "method": {"name": "r²SCAN", "program": "dft", "known_error": "On metals of V to Ni other than oxides and halides in our tests, it told rightly whether a magnet has a net moment or is an antiferromagnet in 82 of 96, made strong magnets' net moments 14% too large on average, and gave moments to 13 of 22 that have no magnetic order. Its competing phases and elements may have used any of our builds. Put on one zero, their energies agreed within 0.13 meV per atom in nine of ten, but about one magnetic run in fifty ended in another state."}, "notes": ["The moments are spins alone, and a site's is that within a sphere whose radius is about 0.4 of its atom's shortest bond.", "r²SCAN puts the magnetic metals Cr, Fe and Co too low in energy beside many of their compounds, so one that has been made can seem unstable, most of all where that element is among its competing phases.", "Plain r²SCAN's moments in the antiferromagnetic metals that we tested were about right where the measured ones are large, but 1 to 2 μB too high where those are about 2 μB or less. Plain r²SCAN also gives moments, small or large, to many metals that have no magnetic order."], "caution": "Some of these results are doubtful; see the notes after them.", "structure": {"cell": {"a": 3.485, "c": 7.167}, "sites": [["Y", "2g", 0, 0, 0.2297], ["Co", "1c", 0.5, 0.5, 0], ["Al", "1d", 0.5, 0.5, 0.5]], "relaxed_in": "r²SCAN", "starting_structure": "a calculated one from the Alexandria database"}, "values": {"magnetic_order": "antiferromagnetic", "kind_of_order_is_decided_in_this_method": true, "net_moment_μB_per_formula_unit": 0.0, "site_moments_μB": {"Y": [0.12, -0.12], "Co": [1.59, -1.59]}, "list_of_orders": [{"order": "the ground state's order (spins opposed in none of the Co–Co pairs at 3.47 Å, none at 4.91 Å and all at 7.25 Å)", "energy_meV_per_magnetic_atom": -9.0}, {"order": "spins opposed in none of the Co–Co pairs at 3.47 Å, none at 4.91 Å and half at 7.25 Å", "energy_meV_per_magnetic_atom": -1.5}, {"order": "parallel spins", "energy_meV_per_magnetic_atom": 0}, {"order": "spins opposed in half of the Co–Co pairs at 3.47 Å, all at 4.91 Å and all at 7.25 Å", "energy_meV_per_magnetic_atom": 97}, {"order": "spins opposed in all of the Co–Co pairs at 3.47 Å, none at 4.91 Å and all at 7.25 Å", "energy_meV_per_magnetic_atom": 168}]}, "ground_state": {"method": "r²SCAN", "program": "dft", "energy_above_hull_meV_per_atom": 3}, "notes_on_the_results": {"notes": ["By their coarse meshes of k-points, the list's energies can be several meV off.", "Spins are parallel out to 6.97 Å, and opposed in all of the Co–Co pairs at 7.17 Å and in none at 7.79 Å. The spins form alternating (001) layers, 7.2 Å apart.", "This is the lowest state found from nine collinear starts. The list's distances and energies, per Co, are from rougher runs with fewer k-points, on the structure relaxed from parallel spins. With the two compared states relaxed and with the full k-points, this state lies 18.0 meV per Co below parallel spins. The list leaves out further states, from +114 up."]}}